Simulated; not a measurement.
{"formula": "TbTc2", "space_group": "P6_3/mmc", "property": "Bader charges", "method": {"name": "r²SCAN, with Bader's analysis of the density", "program": "our DFT code", "known_error": "In our tests on ten compounds of lanthanides with 4f in the core, our DFT code's charge on the lanthanide was 0.03 to 0.08 e higher than VASP's, and no other element's differed by more."}, "notes": ["A Bader charge is not an oxidation state: in a salt it's usually smaller, and in an alloy it also counts how the atoms share the space.", "Our own script averages the atoms' charges, and gives any maximum of the density on a bond between two like atoms of a non-metal or metalloid to those atoms.", "Electrons between the atoms, as in an electride, count as an atom's unless the density has a maximum there.", "The remaining notes are on the crystal's structure and ground state.", "Tb is calculated as trivalent, with its 4f electrons held in the core, so their moment and levels are left out. Its PAW file is pslibrary's, regenerated with an added f projector that was set by agreement with VASP."], "values": {"mean_charges_e": {"Tb": 1.39, "Tc": -0.7}, "mean_basin_volumes_Å3": {"Tb": 15.9, "Tc": 19.5}}, "structure": {"cell": {"a": 5.362, "c": 8.831}, "sites": [["Tb", "4f", "1/3", "2/3", 0.0625], ["Tc", "2a", 0, 0, 0], ["Tc", "6h", 0.829, 0.658, 0.25]], "relaxed_in": "r²SCAN", "starting_structure": "a calculated one from the Materials Project"}, "ground_state": {"method": "r²SCAN", "program": "our DFT code", "energy_above_hull_meV_per_atom": 0, "magnetic_order_without_4f_moments": "none"}, "run_times": {"this_property": ["Our DFT code, r²SCAN single point with Bader charges (12 atoms, 486 k-points): 36 s on 4 vCPUs (AMD EPYC)."]}}